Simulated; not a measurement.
{"formula": "Na2ZnGe2Se6", "space_group": "I4/mcm", "property": "electric field gradients and quadrupole couplings", "method": {"name": "r²SCAN+rVV10", "program": "dft", "known_error": "In our tests on 74 crystals, 83 quadrupole couplings of various elements lay typically 10% from the measured ones, and within 25% four times in five, though small ones can be far off."}, "notes": ["The gradients are for atoms at rest. Vzz is the tensor's principal value of largest size. A coupling is the size of eQVzz/h, for the isotope's tabulated quadrupole moment Q (Stone, IAEA, INDC(NDS)-0833, 2021). A site's number counts its element's sites in the structure's order.", "The remaining notes are on the crystal's structure and ground state.", "The gap in r²SCAN+rVV10 is typically 20 to 30% too narrow, by our tests."], "structure": {"cell": {"a": 7.745, "c": 18.72}, "sites": [["Na", "8f", 0, 0, 0.1163], ["Zn", "4b", 0, 0.5, 0.25], ["Ge", "8g", 0, 0.5, 0.0857], ["Se", "8h", 0.164, 0.664, 0], ["Se", "16l", 0.1691, 0.6691, 0.3379]], "relaxed_in": "r²SCAN+rVV10", "starting_structure": "a measured one from the Crystallography Open Database"}, "values": {"sites": {"Na": {"Vzz_1e21_V_per_m2": 1.02, "asymmetry": 0.0, "Vzz_axis": "along c", "isotope": "23Na", "quadrupole_coupling_size_MHz": 2.56, "highest_NQR_line_MHz": 1.28}, "Zn": {"Vzz_1e21_V_per_m2": -1.17, "asymmetry": 0.0, "isotope": "67Zn", "quadrupole_coupling_size_MHz": 3.44, "highest_NQR_line_MHz": 1.03}, "Ge": {"Vzz_1e21_V_per_m2": 4.29, "asymmetry": 0.65, "isotope": "73Ge", "quadrupole_coupling_size_MHz": 20.3, "highest_NQR_line_MHz": 3.27}, "Se1": {"Vzz_1e21_V_per_m2": -35.3, "asymmetry": 0.48}, "Se2": {"Vzz_1e21_V_per_m2": 33.0, "asymmetry": 0.58}}}, "ground_state": {"method": "r²SCAN+rVV10", "program": "dft", "energy_above_hull_meV_per_atom": 8, "magnetic_order": "none"}, "run_times": {"this_property": ["r²SCAN+rVV10 single point with electric field gradients (22 atoms, 75 k-points): 12 s on 16 vCPUs (AMD EPYC)."]}}